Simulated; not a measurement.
{"formula": "W3Mo5", "space_group": "Cmmm", "property": "orbital make-up of the electronic states", "method": {"name": "r²SCAN, with Löwdin's projections of the states", "program": "our DFT code", "known_error": "In our tests on 61 crystals, our DFT code and VASP agreed within 0.05 eV on a centre and 1 point on a share nine times in ten, but another choice of orbitals often changes a share by 10 to 60% of itself, and typically moves a centre by 0.1 eV, or by 0.3 for an early metal's d and 0.7 for a metal's p."}, "notes": ["Our DFT code projects the states on free atoms' orbitals, made orthogonal by Löwdin's method, and our own script averages over energy, so counts and shares are approximate.", "A shell's centre is the mean energy of the middle 80% of its filled states, over all its element's atoms, and its marks are the means around their 10% and 90% points. Its count includes its share of the bonds, so a formally empty shell has one too.", "Energies are from the Fermi level, and states are counted down to −17 eV. A shell may have gaps between its marks, so its centre is a mean and needn't be a level. Weight in a distant band can pull a mark far out, and the centre too.", "Densities of states are of both spins, and are converged to about 5%, except beside narrow peaks and in dips. Those at the Fermi level are averaged over about 0.1 eV, so beside a steep edge they take in its tail.", "The rest of the states lies in shells that aren't named, such as most elements' outer s, or in no orbital, as between the atoms. Most metals' empty p shells aren't projected on, so their neighbours' counts and shares take in part of that weight.", "These states are calculated without spin–orbit coupling, which would split W 5d."], "values": {"filled_shells": {"W 5d": {"electrons_per_atom": 4.8, "centre_eV": -3.07, "lower_mark_eV": -5.0, "upper_mark_eV": -1.2}, "Mo 4d": {"electrons_per_atom": 5.2, "centre_eV": -3.01, "lower_mark_eV": -5.0, "upper_mark_eV": -1.1}}, "states_at_the_fermi_level_per_eV_per_atom": 0.46, "mean_states_per_eV_per_atom_in_ranges_from_the_fermi_level": {"−1.5 to 0 eV": 0.55, "−0.3 to 0 eV": 0.54, "0 to 0.3 eV": 0.43, "0 to 1.5 eV": 0.8}, "shares_at_the_fermi_level_percent": {"Mo 4d": 61, "W 5d": 25, "the rest": 14}, "states_at_the_fermi_level_per_eV_per_atom_of_its_element": {"W 5d": 0.31, "Mo 4d": 0.46}}, "structure": {"cell": {"a": 6.311, "b": 8.935, "c": 4.467}, "sites": [["W", "2a", 0, 0, 0], ["W", "4j", 0, 0.2493, 0.5], ["Mo", "2b", 0.5, 0, 0], ["Mo", "4e", 0.25, 0.25, 0], ["Mo", "4h", 0.2503, 0, 0.5]], "relaxed_in": "r²SCAN", "starting_structure": "a calculated one from the Alexandria database"}, "ground_state": {"method": "r²SCAN", "program": "our DFT code", "energy_above_hull_meV_per_atom": 2, "magnetic_order": "none"}, "notes_on_the_results": {"notes": ["Within 1.5 eV of the Fermi level the density of states, per eV and atom and averaged over about 0.1 eV, is highest (1.14) at the lower end of that range. Within 1.5 eV of the Fermi level it is lowest (0.36) at −0.60 eV."]}, "run_times": {"this_property": ["Our DFT code, r²SCAN single point with density of states (8 atoms, 392 k-points, 2,535-point k-mesh for the density of states): 19 s on 16 vCPUs (AMD EPYC)."]}}